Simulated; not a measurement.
{"formula": "ZrTi2Bi", "space_group": "Cmcm", "property": "magnetic ground state among collinear orders", "method": {"name": "r²SCAN", "program": "dft", "known_error": "On metals with no moment on V to Ni or in an f shell in our tests, it told rightly whether a magnet has a net moment or is an antiferromagnet in 4 of 7, gave moments to 7 of 18 that have no magnetic order, and made weak magnets' moments several times too large. Its competing phases and elements may have used any of our builds. Put on one zero, their energies agreed within 0.13 meV per atom in nine of ten, but about one magnetic run in fifty ended in another state."}, "notes": ["The moments are spins alone, and a site's is that within a sphere whose radius is about 0.4 of its atom's shortest bond.", "A label such as Ti1 counts that element's sites, in the structure's order.", "The values with spin–orbit coupling rest on a further run, with no atom moved and the spins started along c. All the others leave it out."], "caution": "Some of these results are doubtful; see the notes after them.", "structure": {"cell": {"a": 3.985, "b": 20.875, "c": 4.02}, "sites": [["Zr", "4c", 0, 0.2007, 0.25], ["Ti", "4c", 0, 0.5511, 0.25], ["Ti", "4c", 0, 0.9495, 0.25], ["Bi", "4c", 0, 0.3453, 0.25]], "relaxed_in": "r²SCAN", "starting_structure": "a calculated one from the Alexandria database"}, "values": {"magnetic_order": "antiferromagnetic", "kind_of_order_is_decided_in_this_method": true, "net_moment_μB_per_formula_unit": 0.0, "site_moments_μB": {"Ti1": [0.7, -0.7], "Ti2": [0.64, -0.64]}, "with_spin_orbit": {"sizes_of_spin_moments_μB": {"Ti": 0.68}}, "without_it_on_the_same_k_points": {"sizes_of_spin_moments_μB": {"Ti": 0.68}}, "list_of_orders": [{"order": "the ground state's order (spins opposed in none of the Ti1–Ti2 pairs at 2.83 Å, all of the Ti1–Ti1 pairs at 2.85 Å, all of the Ti2–Ti2 pairs at 2.85 Å, all of the Ti1–Ti2 pairs at 2.86 Å and none at 8.34 Å)", "energy_meV_per_magnetic_atom": -18.4}, {"order": "spins opposed in none of the Ti1–Ti2 pairs at 2.83 Å, all of the Ti1–Ti1 pairs at 2.85 Å, all of the Ti2–Ti2 pairs at 2.85 Å, all of the Ti1–Ti2 pairs at 2.86 Å and all at 8.34 Å", "energy_meV_per_magnetic_atom": -17.0}, {"order": "spins opposed in half of the Ti1–Ti2 pairs at 2.83 Å, half of the Ti1–Ti1 pairs at 2.85 Å, half of the Ti2–Ti2 pairs at 2.85 Å, all of the Ti1–Ti2 pairs at 2.86 Å and none at 8.34 Å (0.3 μB on Ti)", "energy_meV_per_magnetic_atom": -1.4}, {"order": "parallel spins (0.1 μB on Ti)", "energy_meV_per_magnetic_atom": 0}]}, "ground_state": {"method": "r²SCAN", "program": "dft", "energy_above_hull_meV_per_atom": 0}, "notes_on_the_results": {"notes": ["By their coarse meshes of k-points, the list's energies can be several meV off.", "Spins are parallel out to 2.83 Å, and opposed in all of the Ti1–Ti2 pairs at 2.91 Å and in all of the Ti2–Ti2 pairs at 2.91 Å. The spins form (010) layers 2.1 to 8.3 Å apart, two up and two down. Only some starts reach its moments, and DFT often gives such a metal moments that the real one lacks, so this one's may not be real.", "This is the lowest state found from 23 collinear starts. The list's distances and energies, per Ti, are from rougher runs with fewer k-points, on the structure relaxed from parallel spins. With the two compared states relaxed and with the full k-points, this state lies 26 meV per Ti below parallel spins. The list leaves out further states, from −1.1 up."]}}